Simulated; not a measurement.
{"formula": "Ga2GeTe4", "space_group": "I-42m", "property": "orbital make-up of the electronic states", "method": {"name": "r²SCAN+rVV10, with Löwdin's projections of the states", "program": "our DFT code", "known_error": "In our tests on 61 crystals, our DFT code and VASP agreed within 0.05 eV on a centre and 1 point on a share nine times in ten, but another choice of orbitals often changes a share by 10 to 60% of itself, and typically moves a centre by 0.1 eV, or by 0.3 for an early metal's d and 0.7 for a metal's p."}, "notes": ["Our DFT code projects the states on free atoms' orbitals, made orthogonal by Löwdin's method, and our own script averages over energy, so counts and shares are approximate.", "A shell's centre is the mean energy of the middle 80% of its filled states, over all its element's atoms, and its marks are the means around their 10% and 90% points. Its count includes its share of the bonds, so a formally empty shell has one too.", "Energies are from the Fermi level, and states are counted down to −17 eV. A shell may have gaps between its marks, so its centre is a mean and needn't be a level. Weight in a distant band can pull a mark far out, and the centre too.", "Densities of states are of both spins, and are converged to about 5%, except beside narrow peaks and in dips. Those at the Fermi level are averaged over about 0.1 eV, so beside a steep edge they take in its tail.", "The rest of the states lies in shells that aren't named, such as most elements' outer s, or in no orbital, as between the atoms.", "These states are calculated without spin–orbit coupling, which would split Te 5p."], "caution": "The crystal's structure or ground state is in some doubt; see the notes after the results.", "values": {"filled_shells": {"Ga 4s": {"electrons_per_atom": 1.2, "centre_eV": -7.91, "lower_mark_eV": -12.7, "upper_mark_eV": -5.4}, "Ga 4p": {"electrons_per_atom": 1.9, "centre_eV": null, "lower_mark_eV": null, "upper_mark_eV": -2.5}, "Ge 4s": {"electrons_per_atom": 1.9, "centre_eV": -7.55, "lower_mark_eV": -11.1, "upper_mark_eV": -0.7}, "Ge 4p": {"electrons_per_atom": 2.1, "centre_eV": -3.86, "lower_mark_eV": null, "upper_mark_eV": -1.8}, "Te 5s": {"electrons_per_atom": 1.7, "centre_eV": -11.86, "lower_mark_eV": -12.9, "upper_mark_eV": -7.1}, "Te 5p": {"electrons_per_atom": 4.2, "centre_eV": -3.41, "lower_mark_eV": -6.6, "upper_mark_eV": -1.3}}, "states_at_the_fermi_level_per_eV_per_atom": 0.091, "mean_states_per_eV_per_atom_in_ranges_from_the_fermi_level": {"−1.5 to 0 eV": 0.21, "−0.3 to 0 eV": 0.24, "0 to 0.3 eV": 0.062, "0 to 1.5 eV": 0.45}, "shares_at_the_fermi_level_percent": {"Te 5p": 67, "Ge 4s": 13, "Ga 4s": 7, "Ga 4p": 5, "Ge 4p": 3, "Te 5s": 2, "the rest": 3}, "states_at_the_fermi_level_per_eV_per_atom_of_its_element": {"Ga 4s": 0.022, "Ga 4p": 0.016, "Ge 4s": 0.08, "Ge 4p": 0.018, "Te 5s": 0.003, "Te 5p": 0.11}}, "structure": {"cell": {"a": 5.954, "c": 12.863}, "sites": [["Ga", "4d", 0, 0.5, 0.25], ["Ge", "2a", 0, 0, 0], ["Te", "8i", 0.2173, 0.2173, 0.3736]], "relaxed_in": "r²SCAN+rVV10", "starting_structure": "a calculated one from the Alexandria database"}, "ground_state": {"method": "r²SCAN+rVV10", "program": "our DFT code", "energy_above_hull_meV_per_atom": 132, "magnetic_order": "none"}, "notes_on_the_results": {"notes": ["Part of Ga 4p lies far down, among the s bands, which pull its lower mark down to −12.2 eV, and can pull its centre too, which comes out at −5.57 eV, so neither is given as a value.", "Part of Ge 4p lies far down, among the s bands, which pull its lower mark down to −9.5 eV, so that isn't given as a value.", "Within 1.5 eV of the Fermi level the density of states, per eV and atom and averaged over about 0.1 eV, is highest (0.74) at +1.20 eV. Within 1.5 eV of the Fermi level it is lowest (0.051) at +0.10 eV.", "The remaining notes are on the crystal's structure and ground state.", "The ground state's bands, in r²SCAN+rVV10, touch or overlap only slightly, and that functional can close a real gap."]}, "run_times": {"this_property": ["Our DFT code, r²SCAN+rVV10 single point with density of states (7 atoms, 7×7×7 k-mesh, 12×12×12 k-mesh for the density of states): 27 s on 16 vCPUs (Intel Xeon)."]}}